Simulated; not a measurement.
{"step": "CH3C(CH2)C(CH2)(CH3)O* → CH3C(CH2)(O)C(CH2)CH2* + H*", "face": "Ru(10-11)", "about": "Part of a network of reactions for the thermal atomic layer deposition of Ru on itself. The slab was cut from the crystal at rev-vdW-DF2's lattice (a = 2.711, c = 4.276 Å), and is 6.5 Å thick, with its lowest 50% of atoms held. In rev-vdW-DF2 its surface energy is 10% above that of the lowest face that was tried, (0001). In rev-vdW-DF2's tests of this slab with Cl, CO and an adatom, a finer k-mesh than the energies' moved an energy of adsorption by up to 0.02 eV (1.0%), a wider cell (where the site was the same) by 0.008 eV (0.4%), and more held layers by 0.09 eV (4.8%), where the percentages are of those energies' mean size.", "method": "Plane-wave PAW DFT in our DFT code. rev-vdW-DF2 made the structures and vibrations, from starts that learned potentials proposed, and r²SCAN+rVV10, optB88-vdW and RPBE are single points on those structures. optB88-vdW is close kin to rev-vdW-DF2, so their agreement shows little, and RPBE has no dispersion, so it binds large fragments too weakly. A star marks what is adsorbed. Each fragment is alone in its cell on a clean face, where a film that grows is crowded and rough. Energies are electronic, with no zero-point energy unless they say so. The slab is Ru56, with its lowest 28 atoms held, in a cell of 0.93 nm² by 25 Å, with a dipole correction. Its k-mesh is 2×2 shifted for structures and 3×3 for energies, which are extrapolated from a Gaussian smearing of 0.2 eV. Each energy had a search for lower electronic states. rev-vdW-DF2's also tested for a magnet, and the other methods have spin only where it found one. Wavenumbers are with the slab held still, so by the reduced mass the stretch of a bond to one of its atoms is too low, by up to about half where that atom is much the lighter. Reactants and products are each at their lowest found, and apart, from runs that aren't among those timed here. Atoms count as bonded within 1.22 times the sum of their covalent radii plus 0.1 Å, and hollows of different stacking aren't told apart.", "search": "The learned potential PET-MAD began 18 scans and 40 guesses with the bonds half made, and refined the lowest, which it also tried at 24 other places. Another learned potential climbed from 32 copies of the lowest tops. DFT tried 4 of the lowest paths, and a lower one may exist. Moves between sites and conformers are taken to be faster than the step. One calculator jumped between all these structures, which is the likely cause of any warning on its trajectory's energy.", "known_errors": ["Against 15 barriers of small molecules on Ru, Rh, Ir and NiAl, derived from measurements (three are those of functionals that match molecular beams, one of them RPBE), the mean absolute error was 0.41 eV (46% of the mean size) in rev-vdW-DF2, 0.50 (55%) in r²SCAN+rVV10, 0.35 (39%) in optB88-vdW and 0.16 (18%) in RPBE. On average rev-vdW-DF2 put the 7 from the gas 0.56 eV (77%) too low, the 5 splittings on the surface 0.29 eV (31%) too low and the 3 recombinations 0.28 eV (22%) too high. In rev-vdW-DF2, 29 differences between them of over 0.2 eV (0.87 on average) were 58% off, and 86% had the right sign. So rev-vdW-DF2 missed our pass mark (0.2 eV and 25%, with differences under 50% off and 85% right in sign). RPBE met it. Trends between faces are barely tested. No measured case had a halogen, a precursor or a large ligand, or was on Mo or a silicide.", "A random 162 steps were searched again on PET-MAD alone, about three times as hard and from another seed. In rev-vdW-DF2 its top was over 0.1 eV lower (about 14% of a typical barrier) in 24, and that much higher in 11. Only 10 of the lower ones were converged saddles that lead to the products, and those were at most 0.5 eV lower.", "As a test of the program alone, VASP made r²SCAN+rVV10 single points on the same structures for 1099 steps of smaller fragments without spin. Its barriers differed from our DFT code's by a mean 0.004 eV (0.6% of their mean size), and by at most 0.03."], "outcome": "The top is a saddle that was converged on DFT's forces, with a negative curvature along its mode. DFT relaxations from its two sides gave the structures before and after it. Those could stop at 0.05 eV/Å, so either may be a shelf and no true minimum.", "top_above_the_reactants_eV": {"rev-vdW-DF2": 0.36, "r²SCAN+rVV10": 0.38, "optB88-vdW": 0.4, "RPBE": 0.47, "range": "0.11 eV, 27% of their mean size (0.04 eV without RPBE)"}, "reaction_energy_eV": {"rev-vdW-DF2": -0.49, "r²SCAN+rVV10": -0.6, "optB88-vdW": -0.37, "RPBE": -0.31, "range": "0.29 eV, 66% of their mean size (0.23 eV without RPBE)", "signs": "agree"}, "rates": {"about": "By transition-state theory, at kT/h over the highest in free energy of the top and the two sides, with no tunnelling, diffusion or count of equivalent paths. Where two fragments meet, a constant is per site, and is to be multiplied by both coverages. The adsorbate's atoms vibrate harmonically on a rigid slab, with imaginary modes and those under 50 cm⁻¹ raised to that, which understates the entropy of what is loosely bound.", "°C": [200, 300, 400], "forward": {"rev-vdW-DF2_zero_point_change_to_the_top_eV": -0.14, "rev-vdW-DF2_prefactor_over_the_top_at_300_°C_per_s": "5.5e+12", "log10_rate_constant_per_s": {"rev-vdW-DF2": [10.3, 10.8, 11.1], "r²SCAN+rVV10": [10.1, 10.6, 11.0], "optB88-vdW": [9.8, 10.4, 10.8], "RPBE": [9.1, 9.8, 10.3], "range": [1.2, 1.0, 0.8], "range_without_RPBE": [0.5, 0.4, 0.3]}}, "backward": {"rev-vdW-DF2_zero_point_change_to_the_top_eV": 0.0, "rev-vdW-DF2_prefactor_over_the_top_at_300_°C_per_s": "1.3e+13", "log10_rate_constant_per_s": {"rev-vdW-DF2": [4.1, 5.7, 6.8], "r²SCAN+rVV10": [2.6, 4.5, 5.8], "optB88-vdW": [4.8, 6.3, 7.3], "RPBE": [4.7, 6.2, 7.3], "range": [2.2, 1.8, 1.5], "range_without_RPBE": [2.2, 1.8, 1.5]}}}, "in_rev-vdW-DF2": {"apart": {"CH3C(CH2)C(CH2)(CH3)O*": "C to 2 Ru (×2); C to 1 Ru; H to 1 Ru; O to 2 Ru", "CH3C(CH2)(O)C(CH2)CH2*": "C to 2 Ru (×2); C to 1 Ru (×2); H to 1 Ru; O to 2 Ru", "H*": "H to 3 Ru"}, "along_the_path": {"before": {"eV_against_the_top_on_the_structures_mesh": -0.06, "parting_C5–H8_Å": 1.2, "bonded": "C to 1 Ru (×4); H to 1 Ru; O to 2 Ru"}, "top": {"eV_against_the_top_on_the_structures_mesh": 0.0, "parting_C5–H8_Å": 1.45, "bonded": "C to 1 Ru (×4); H to 1 Ru; O to 2 Ru"}, "after": {"eV_against_the_top_on_the_structures_mesh": -0.52, "parting_C5–H8_Å": 2.62, "bonded": "C to 1 Ru (×4); H to 3 Ru; O to 2 Ru"}}, "at_the_top": {"bonds_to_the_slab_Å": {"C1–Ru(s)": [2.17], "C4–Ru(s)": [2.24], "C5–Ru(s)": [2.29], "H8–Ru(s)": [1.73], "C10–Ru(s)": [2.12], "O17–Ru(s)": [2.04, 2.17]}, "own_bonds_Å": {"C1–C4": 1.48, "C4–C5": 1.45, "C4–C9": 1.56, "C9–C10": 1.54, "C10–H11": 1.14, "C9–C13": 1.53, "C9–O17": 1.45}, "bader_charge_e": -0.97, "bader_charges_e": {"C1": -0.17, "C4": -0.1, "C5": -0.1, "C9": 0.48, "C10": -0.22, "C13": 0.02, "O17": -0.97}, "work_function_eV": {"clean": 5.2, "with_it": 4.21}, "d_band_centre_of_the_bonded_atoms_when_clean_eV": -1.38, "largest_move_of_a_slab_atom_Å": 0.16, "wavenumbers_cm-1": "713i 111 120 147 210 223 242 296 319 346 381 386 418 449 497 544 555 585 607 641 704 818 865 883 938 973 975 1029 1036 1085 1095 1125 1165 1231 1282 1326 1341 1377 1419 1425 1434 1652 2484 2934 2938 2948 2992 3014 3019 3022 3064", "structure_Å": "C1 0.00 0.00 2.07; H2 0.95 -0.19 2.60; H3 -0.80 -0.69 2.39; C4 -0.40 1.42 2.07; C5 0.58 2.43 2.42; H6 1.50 2.09 2.89; H7 0.19 3.35 2.87; H8 1.17 3.19 1.33; C9 -1.92 1.73 2.24; C10 -2.32 3.12 1.72; H11 -3.44 3.20 1.94; H12 -1.90 3.94 2.33; C13 -2.33 1.53 3.71; H14 -2.05 0.53 4.05; H15 -1.85 2.28 4.35; H16 -3.42 1.64 3.79; O17 -2.61 0.72 1.47; Ru(s) 0.57 -0.64 0.08; Ru(s) 0.58 2.07 0.16; Ru(s) -1.68 3.45 -0.27; Ru(s) -1.71 0.70 -0.36; Ru(s) -4.31 0.71 0.12"}}, "run_times": ["a search for a fragment's poses with the learned potential PET-MAD (73 atoms): 614 s on 16 vCPUs (AMD EPYC).", "a search for a step's saddles with the learned potential PET-MAD (73 atoms): 1,348 s on 16 vCPUs (Intel Xeon).", "rev-vdW-DF2 search for a saddle and its ends in our DFT code, with the learned potential PET-MAD choosing the steps, 2 runs (73 atoms): 279 to 703 s each on 16 vCPUs (AMD EPYC, Intel Xeon).", "rev-vdW-DF2 relaxation of a slab in our DFT code (56 atoms): 27 s on 16 vCPUs (AMD EPYC).", "rev-vdW-DF2 single point on a slab in our DFT code, with a search for lower electronic states, 3 runs (56 to 73 atoms): 19 to 386 s each on 16 vCPUs (AMD EPYC).", "r²SCAN+rVV10 single point on a slab in our DFT code, with a search for lower electronic states, 2 runs (56 to 73 atoms): 107 to 255 s each on 16 vCPUs (AMD EPYC, Intel Xeon).", "optB88-vdW single point on a slab in our DFT code, with a search for lower electronic states, 2 runs (56 to 73 atoms): 68 to 81 s each on 16 vCPUs (Intel Xeon).", "RPBE single point on a slab in our DFT code, with a search for lower electronic states, 2 runs (56 to 73 atoms): 29 to 30 s each on 16 vCPUs (AMD EPYC).", "searches for saddles and their ends with a learned potential, and not DFT (73 atoms): 15 s on one shared H100.", "rev-vdW-DF2 force constants of an adsorbate by finite differences in our DFT code, 3 runs (73 atoms): 426 to 1,991 s each on 16 vCPUs (AMD EPYC, Intel Xeon)."]}